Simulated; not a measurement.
{"formula": "LaZnFeSnO6", "space_group": "Pc", "property": "electric field gradients and quadrupole couplings", "method": {"name": "r²SCAN+U (U = 2.5 eV on Fe)", "program": "dft", "known_error": "In our tests on 74 crystals, none a known magnet or with a U, 83 quadrupole couplings lay typically 10% from the measured ones, but small ones can be far off, and in four salts with nearly degenerate d orbitals Fe's Mössbauer splittings were mostly 1.6 to 3 times too large."}, "notes": ["The gradients are for atoms at rest. Vzz is the tensor's principal value of largest size. A coupling is the size of eQVzz/h, for the isotope's tabulated quadrupole moment Q (Stone, IAEA, INDC(NDS)-0833, 2021). A site's number counts its element's sites in the structure's order.", "Spin–orbit coupling is left out, which can move the gradients at and beside Sn. In our tests it moved some heavy elements' by next to nothing, and Bi's in Bi₂Se₃ by over half.", "The gradients are those of the magnetic state, whose order, uneven filling of the orbitals or slight distortion can give a site a gradient or an asymmetry that the structure's symmetry forbids. Where it makes a site's atoms differ, the largest is given. An NQR line leaves out the hyperfine field of that order, which would split it.", "The remaining notes are on the crystal's structure and ground state.", "In our tests on oxides, the gap in r²SCAN with a U missed measured ones by 0.5 eV on average, and was about as often too wide as too narrow.", "r²SCAN+U can choose the wrong magnetic order, or give one to a crystal that really has none."], "caution": "Some of these results are doubtful; see the notes after them.", "structure": {"cell": {"a": 5.435, "b": 5.812, "c": 9.509, "beta": 124.7}, "sites": [["La", "2a", 0, 0.1948, 0], ["Zn", "2a", 0.4967, 0.1426, 0.4953], ["Fe", "2a", 0.7396, 0.2781, 0.2526], ["Sn", "2a", 0.2272, 0.2753, 0.7436], ["O", "2a", 0.0845, 0.0501, 0.3012], ["O", "2a", 0.3831, 0.4354, 0.2058], ["O", "2a", 0.4734, 0.0683, 0.6909], ["O", "2a", 0.5629, 0.2318, 0.0017], ["O", "2a", 0.8482, 0.2219, 0.4964], ["O", "2a", 0.9741, 0.455, 0.7988]], "relaxed_in": "r²SCAN+U (U = 2.5 eV on Fe)", "starting_structure": "a calculated one from the Alexandria database"}, "values": {"sites": {"La": {"Vzz_1e21_V_per_m2": -12.5, "asymmetry": 0.95, "Vzz_axis": "at 40° to its shortest bond (to O)", "isotope": "139La", "quadrupole_coupling_size_MHz": 62.1, "highest_NQR_line_MHz": 12.0}, "Zn": {"Vzz_1e21_V_per_m2": 9.35, "asymmetry": 0.63, "isotope": "67Zn", "quadrupole_coupling_size_MHz": 27.6, "highest_NQR_line_MHz": 7.76}, "Fe": {"Vzz_1e21_V_per_m2": -1.65, "asymmetry": 0.34}, "Sn": {"Vzz_1e21_V_per_m2": -5.25, "asymmetry": 0.28}, "O1": {"Vzz_1e21_V_per_m2": -4.51, "asymmetry": 0.77, "isotope": "17O", "quadrupole_coupling_size_MHz": 2.79, "highest_NQR_line_MHz": 0.766}, "O2": {"Vzz_1e21_V_per_m2": 8.2, "asymmetry": 0.25, "isotope": "17O", "quadrupole_coupling_size_MHz": 5.08, "highest_NQR_line_MHz": 1.5}, "O3": {"Vzz_1e21_V_per_m2": 5.18, "asymmetry": 0.93, "isotope": "17O", "quadrupole_coupling_size_MHz": 3.21, "highest_NQR_line_MHz": 0.858}, "O4": {"Vzz_1e21_V_per_m2": 6.28, "asymmetry": 0.24, "isotope": "17O", "quadrupole_coupling_size_MHz": 3.89, "highest_NQR_line_MHz": 1.15}, "O5": {"Vzz_1e21_V_per_m2": -6.35, "asymmetry": 0.45, "isotope": "17O", "quadrupole_coupling_size_MHz": 3.93, "highest_NQR_line_MHz": 1.14}, "O6": {"Vzz_1e21_V_per_m2": 7.68, "asymmetry": 0.28, "isotope": "17O", "quadrupole_coupling_size_MHz": 4.75, "highest_NQR_line_MHz": 1.4}}}, "ground_state": {"method": "r²SCAN+U", "program": "dft", "energy_above_hull_meV_per_atom": 120, "magnetic_order": "antiferromagnetic"}, "notes_on_the_results": {"notes": ["Where the asymmetry is near 1, Vzz's sign and axis say little."]}, "run_times": {"this_property": ["r²SCAN+U single point with electric field gradients (40 atoms, 96 k-points, spin-polarised): 89 s on 16 vCPUs (AMD EPYC)."]}}